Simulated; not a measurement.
{"formula": "ScRhAu2", "space_group": "P4/mmm", "property": "orbital make-up of the electronic states", "method": {"name": "r²SCAN, with Löwdin's projections of the states", "program": "our DFT code", "known_error": "In our tests on 61 crystals, our DFT code and VASP agreed within 0.05 eV on a centre and 1 point on a share nine times in ten, but another choice of orbitals often changes a share by 10 to 60% of itself, and typically moves a centre by 0.1 eV, or by 0.3 for an early metal's d and 0.7 for a metal's p."}, "notes": ["Our DFT code projects the states on free atoms' orbitals, made orthogonal by Löwdin's method, and our own script averages over energy, so counts and shares are approximate.", "A shell's centre is the mean energy of the middle 80% of its filled states, over all its element's atoms, and its marks are the means around their 10% and 90% points. Its count includes its share of the bonds, so a formally empty shell has one too.", "Energies are from the Fermi level, and states are counted down to −12 eV, or −17 for Sc 3d. A shell may have gaps between its marks, so its centre is a mean and needn't be a level. Weight in a distant band can pull a mark far out, and the centre too.", "Densities of states are of both spins, and are converged to about 5%, except beside narrow peaks and in dips. Those at the Fermi level are averaged over about 0.1 eV, so beside a steep edge they take in its tail.", "The d shell of Sc is wide enough to take in part of the neighbours' states, so its weight in the filled states and at the Fermi level can be too high.", "These states are calculated without spin–orbit coupling, which would split Au 5d."], "caution": "Some of these results are doubtful; see the notes after them.", "structure": {"cell": {"a": 3.958, "c": 4.225}, "sites": [["Sc", "1a", 0, 0, 0], ["Rh", "1c", 0.5, 0.5, 0], ["Au", "2e", 0, 0.5, 0.5]], "relaxed_in": "r²SCAN", "starting_structure": "a calculated one from the Open Quantum Materials Database"}, "values": {"filled_shells": {"Sc 3d": {"electrons_per_atom": 1.8, "centre_eV": -3.33, "lower_mark_eV": -6.5, "upper_mark_eV": -1.1}, "Rh 4d": {"electrons_per_atom": 8.5, "centre_eV": -2.37, "lower_mark_eV": -5.0, "upper_mark_eV": -1.2}, "Au 5d": {"electrons_per_atom": 9.6, "centre_eV": -5.4, "lower_mark_eV": -6.8, "upper_mark_eV": -3.2}}, "states_at_the_fermi_level_per_eV_per_atom": 0.18, "mean_states_per_eV_per_atom_in_ranges_from_the_fermi_level": {"−1.5 to 0 eV": 0.45, "−0.3 to 0 eV": 0.11, "0 to 0.3 eV": 0.19, "0 to 1.5 eV": 0.8}, "shares_at_the_fermi_level_percent": {"Au 5d": 19, "Sc 3d": 13, "Rh 4d": 7, "the rest": 61}, "states_at_the_fermi_level_per_eV_per_atom_of_its_element": {"Sc 3d": 0.088, "Rh 4d": 0.052, "Au 5d": 0.068}}, "ground_state": {"method": "r²SCAN", "program": "our DFT code", "energy_above_hull_meV_per_atom": 0, "magnetic_order": "none"}, "notes_on_the_results": {"notes": ["Within 1.5 eV of the Fermi level the density of states, per eV and atom and averaged over about 0.1 eV, is highest (1.76) at +1.45 eV. Within 1.5 eV of the Fermi level it is lowest (0.060) at −0.30 eV.", "The rest of the states lies in shells that aren't named, such as most elements' outer s, or in no orbital, as between the atoms. At the Fermi level it is so large that the named shells are a poor description. Most metals' empty p shells aren't projected on, so their neighbours' counts and shares take in part of that weight."]}, "run_times": {"this_property": ["Our DFT code, r²SCAN single point with density of states (4 atoms, 9×9×9 k-mesh, 4,624-point k-mesh for the density of states): 21 s on 4 vCPUs (AMD EPYC)."]}}